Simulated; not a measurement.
{"formula": "Ca3Cu3Ga8", "space_group": "Immm", "property": "Bader charges", "method": {"name": "r²SCAN, with Bader's analysis of the density", "program": "our DFT code", "known_error": "In our tests on over 100 crystals, our DFT code's and VASP's mean charges of an element differed by 0.01 e in the median, and by about 0.3 e at most, in perchlorates, where our DFT code's match a calculation with all the electrons."}, "notes": ["Sites are numbered by element in the order of the structure's list, and are given only where an element's atoms differ by 0.05 e or more.", "A Bader charge is not an oxidation state: in a salt it's usually smaller, and in an alloy it also counts how the atoms share the space.", "Our own script averages the atoms' charges, and gives any maximum of the density on a bond between two like atoms of a non-metal or metalloid to those atoms.", "Electrons between the atoms, as in an electride, count as an atom's unless the density has a maximum there."], "structure": {"cell": {"a": 4.216, "b": 9.665, "c": 12.228}, "sites": [["Ca", "2a", 0, 0, 0], ["Ca", "4i", 0, 0, 0.3061], ["Cu", "2d", 0.5, 0, 0.5], ["Cu", "4h", 0, 0.198, 0.5], ["Ga", "8l", 0, 0.2879, 0.1261], ["Ga", "8l", 0, 0.3629, 0.3396]], "relaxed_in": "r²SCAN", "starting_structure": "a calculated one from the Alexandria database"}, "values": {"mean_charges_e": {"Ca": 1.34, "Cu": -0.33, "Ga": -0.38}, "charges_of_unlike_sites_e": {"Ga1": -0.3, "Ga2": -0.46}, "mean_basin_volumes_Å3": {"Ca": 13.4, "Cu": 16.2, "Ga": 20.1}}, "ground_state": {"method": "r²SCAN", "program": "our DFT code", "energy_above_hull_meV_per_atom": 20, "magnetic_order": "none"}, "run_times": {"this_property": ["Our DFT code, r²SCAN single point with Bader charges (14 atoms, 375 k-points): 21 s on 16 vCPUs (AMD EPYC)."]}}